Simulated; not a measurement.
{"formula": "SrAu3", "space_group": "Pmmm", "property": "electric field gradients and quadrupole couplings", "method": {"name": "r²SCAN", "program": "dft", "known_error": "These runs use's own PAW data, which differ from the ground state's."}, "notes": ["The gradients are for atoms at rest. Vzz is the tensor's principal value of largest size. A coupling is the size of eQVzz/h, for the isotope's tabulated quadrupole moment Q (Stone, IAEA, INDC(NDS)-0833, 2021). A site's number counts its element's sites in the structure's order.", "Spin–orbit coupling is left out, which can move the gradients at and beside Au. In our tests it moved some heavy elements' by next to nothing, and Bi's in Bi₂Se₃ by over half."], "caution": "Some of these results are doubtful; see the notes after them.", "values": {"sites": {"Sr": {"Vzz_1e21_V_per_m2": 1.92, "asymmetry": 0.08, "isotope": "87Sr", "quadrupole_coupling_size_MHz": 14.2, "highest_NQR_line_MHz": 2.36}, "Au1": {"Vzz_1e21_V_per_m2": -29.8, "asymmetry": 0.65, "Vzz_axis": "along b", "isotope": "197Au", "quadrupole_coupling_size_MHz": 394, "highest_NQR_line_MHz": 210}, "Au2": {"Vzz_1e21_V_per_m2": 32.1, "asymmetry": 0.83, "Vzz_axis": "along a", "isotope": "197Au", "quadrupole_coupling_size_MHz": 424, "highest_NQR_line_MHz": 235}}}, "structure": {"cell": {"a": 3.892, "b": 4.754, "c": 5.402}, "sites": [["Sr", "1a", 0, 0, 0], ["Au", "1d", 0.5, 0, 0.5], ["Au", "2t", 0.5, 0.5, 0.2466]], "relaxed_in": "r²SCAN", "starting_structure": "a calculated one from the Alexandria database"}, "ground_state": {"method": "r²SCAN", "program": "dft", "energy_above_hull_meV_per_atom": 54, "magnetic_order": "none"}, "notes_on_the_results": {"notes": ["By Löwdin's projections in the DFT code, Au1's d orbitals hold 9.75 electrons, and dxy + dx²−y² − (dxz + dyz)/2 − dz² is +0.03, with z along the axis of Vzz; Au2's d orbitals hold 9.72 electrons, and dxy + dx²−y² − (dxz + dyz)/2 − dz² is −0.07, with z along the axis of Vzz. These counts move charge from anions to cations, so they compare only between sites with like neighbours, and to about 0.03 electron. A positive imbalance makes Vzz more positive, but uneven p orbitals, which aren't counted, often outweigh it.", "The gradient at Au1 and Au2 is less sure than the known error says. Those of linear gold(I) were 11 to 38% too small, and those of square-planar gold(III) up to 1.9 mm/s off, most of all where the measured one is near zero.", "At Sr, a coarser mesh of k-points may change the gradient by up to a quarter, or by 0.04 × 10²¹ V/m² where it is small.", "Where the asymmetry is near 1, Vzz's sign and axis say little.", "The remaining notes are on the crystal's structure and ground state.", "Another structure of this formula, one from Alexandria in space group Pnma, lies 24 meV per atom below the crystal."]}, "run_times": {"this_property": ["r²SCAN single point with electric field gradients (4 atoms, 9,996 k-points): 77 s on 4 vCPUs (Intel Xeon).", "r²SCAN single point with electric field gradients on a coarser k-mesh as a check (4 atoms, 3,960 k-points): 56 s on 4 vCPUs (Intel Xeon).", "r²SCAN single point (4 atoms, 2,160 k-points): 49 s on 4 vCPUs (Intel Xeon).", "Together these used 12 vCPU-minutes."]}}